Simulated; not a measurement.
{"formula": "Bi2MgIrO6", "space_group": "P2_1/c", "property": "relaxed structure and formation energy", "method": {"name": "r²SCAN", "program": "The DFT code, and the DFT code for spin–orbit coupling, in r²SCAN's locally collinear form", "known_error": "On oxides and halides in our tests, it missed measured formation enthalpies by 0.07 eV per atom and volumes by 1% on average. Its competing phases and elements may have used any of our builds. Put on one zero, their energies agreed within 0.13 meV per atom in nine of ten, but about one magnetic run in fifty ended in another state."}, "notes": ["A learned potential took the relaxation's first steps, and DFT finished it. No distortion of lower symmetry was looked for, except any that an order of spins or orbitals brings, so the crystal may be unstable against one.", "The values with spin–orbit coupling rest on a further run, with no atom moved and the spins started along c. All the others leave it out. In our tests on four compounds of Pb, formation energies lay 0.12 eV per atom below measured enthalpies on average without the coupling, and 0.03 below with it.", "The hull is built from a list of measured and predicted phases of these elements, in the same method. Most of those were relaxed by a learned potential and then loosely by DFT, which in a few left the potential's cell as it was.", "In our tests the cohesive energies of 22 transition metals missed by 0.4 eV per atom on average, and a compound carries its elements' errors in proportion.", "Without spin–orbit coupling, which lowers free atoms of Tl, Pb, Bi and Po, the cohesive energy is too high.", "A label such as O1 counts that element's sites, in the structure's order.", "The formation energy is relative to rhombohedral Bi, hcp Mg, fcc Ir and O₂ molecules.", "Our list of phases has no other structure of this formula, so none was compared.", "Without a U, r²SCAN can turn an insulating oxide or halide with moments into a metal.", "The magnetic orders were compared without spin–orbit coupling, which is strong on Ir, and can change which is lowest.", "r²SCAN can give a metal moments that are too large, or that the real one lacks, and can choose the wrong order."], "caution": "Some of these results are doubtful; see the notes after them.", "values": {"formation_energy_eV_per_atom": -1.472, "energy_above_hull_meV_per_atom": 54, "cohesive_energy_eV_per_atom": 4.52, "band_gap_eV": 0.0, "states_at_fermi_level_per_eV_per_atom": 0.1, "unenhanced_sommerfeld_coefficient_mJ_per_K2_per_mol_of_atoms": 0.24, "density_g_per_cm3": 9.69, "volume_Å3_per_atom": 12.52, "magnetic_order": "ferromagnetic", "kind_of_order_is_decided_in_this_method": false, "net_moment_μB_per_formula_unit": 1.0, "formation_energy_with_spin_orbit_eV_per_atom": -1.397, "band_gap_with_spin_orbit_eV": 0.0, "states_at_fermi_level_with_spin_orbit_per_eV_per_atom": 0.08, "dimensions_of_bonding": 3, "is_polar": false, "nearest_neighbours_Å": {"Ir–O": 2.0, "Mg–O": 2.08, "Bi–O": 2.33}, "neighbours": {"Bi": "8 O (5 at 2.33 to 2.37, 1 at 2.67 and 2 at 3.00 to 3.05 Å) [2 more O at 3.33 to 3.42 Å]", "Mg": "6 O (2 at 2.08, 2 at 2.10 and 2 at 2.13 Å) [MgO₆ octahedron, angles 81 to 99°]", "Ir": "6 O (4 at 2.00 and 2 at 2.06 Å) [IrO₆ octahedron, angles 82 to 98°]", "O1": "1 Ir at 2.00 Å, 1 Mg at 2.08 Å and 2 Bi at 2.36 and 2.37 Å", "O2": "1 Ir at 2.06 Å, 1 Mg at 2.10 Å and 2 Bi at 2.33 and 2.34 Å", "O3": "1 Ir at 2.00 Å, 1 Mg at 2.13 Å and 3 Bi (1 at 2.33, 1 at 2.67 and 1 at 3.00 Å)"}, "shortest_distances_of_other_pairs_Å": {"Bi–Mg": 3.06, "Bi–Ir": 3.26, "Bi–Bi": 3.65, "Mg–Ir": 3.93}, "lowest_mixture_of_other_formulas": [{"formula": "Bi2Ir2O7", "space_group": "Fd-3m", "share_of_atoms": 0.55, "formation_energy_eV_per_atom": -1.11, "structure_is_from": "the Materials Project"}, {"formula": "Bi2O3", "space_group": "P2_1/c", "share_of_atoms": 0.25, "formation_energy_eV_per_atom": -1.284, "structure_is_from": "the Materials Project"}, {"formula": "MgO", "space_group": "Fm-3m", "share_of_atoms": 0.2, "formation_energy_eV_per_atom": -2.973, "structure_is_from": "the Materials Project"}], "energy_above_that_mixture_meV_per_atom": 54}, "structure": {"cell": {"a": 5.568, "b": 5.721, "c": 9.481, "beta": 124.01}, "sites": [["Bi", "4e", 0.2314, 0.0654, 0.727], ["Mg", "2a", 0, 0, 0], ["Ir", "2d", 0.5, 0, 0.5], ["O", "4e", 0.1637, 0.0331, 0.2572], ["O", "4e", 0.2034, 0.6808, 0.0221], ["O", "4e", 0.3466, 0.2284, 0.0598]], "relaxed_in": "r²SCAN", "before_relaxation": {"source": "a calculated one from the Alexandria database", "space_group": "P2_1/c", "cell": {"a": 5.575, "b": 5.788, "c": 9.562, "beta": 124.02}, "sites": [["Bi", "4e", 0.2382, 0.0647, 0.7315], ["Mg", "2a", 0, 0, 0], ["Ir", "2d", 0.5, 0, 0.5], ["O", "4e", 0.1556, 0.0355, 0.2563], ["O", "4e", 0.2075, 0.6801, 0.0259], ["O", "4e", 0.3581, 0.2205, 0.0616]]}}, "notes_on_the_results": {"notes": ["The states at the Fermi level are averaged over about 0.1 eV. Its bands overlap so little that this average may be what gives it most of them, so they and the Sommerfeld coefficient are only rough.", "Through its 8 O, Bi shares faces with 1 Mg and 1 Ir, edges with 4 Bi, 2 Mg and 2 Ir, and corners with 6 Bi, 1 Mg and 1 Ir. Through its 6 O, Mg shares faces with 2 Bi, edges with 4 Bi, and corners with 2 Bi and 6 Ir. Through its 6 O, Ir shares faces with 2 Bi, edges with 4 Bi, and corners with 2 Bi and 6 Mg.", "The magnetic order is undecided, since the lowest states are too close to rank with confidence.", "It has no gap, as the valence and conduction bands overlap, by at least 0.07 eV.", "With spin–orbit coupling it has no gap, as the valence and conduction bands, of both spins together, overlap by at least 0.08 eV. Without it there is none, as they overlap by at least 0.07 eV. The two overlaps come from different k-points, so a change in them needn't all be the coupling's.", "Spin–orbit coupling takes its largest spin moment from 0.45 to 0.27 μB.", "With the coupling, single spins ended up to 69° from their starting order and axis, so its changes include that.", "With spin–orbit coupling, Ir's spin density can point many ways within each atom, and r²SCAN has no unique form for that. The run with it takes the locally collinear form, which follows the spin's direction at each point. The gap and Ir's spin can depend strongly on that choice, and on the code. The projected form, which is the DFT code's default and takes only the spin along one axis, tends to give narrower gaps, and the multicollinear form wider ones. None is known to be the most accurate. We haven't tested this form's energies or densities of states against another code."]}, "run_times": {"relaxation_and_ground_state": ["The learned potential PET-MAD, first guess at the structure, which DFT may not use (20 atoms): 12 s on 4 vCPUs (AMD EPYC).", "r²SCAN single point (20 atoms, 36 k-points, spin-polarised): 21 s on 4 vCPUs (AMD EPYC).", "r²SCAN single point, 16 runs: from 9 s (20 atoms, 120 k-points, light settings) to 1.9 min (40 atoms, 240 k-points, spin-polarised) on 16 vCPUs (AMD EPYC), summing to 8.5 min.", "r²SCAN relaxation, 2 runs (spin-polarised): 47 s (20 atoms, 160 k-points, 8 steps) and 2.6 min (40 atoms, 240 k-points, 4 steps) on 16 vCPUs (AMD EPYC).", "r²SCAN single point with band energies, 3 runs (20 atoms, 480 k-points, spin-polarised): from 39 s (bands at 30 k-points) to 56 s (bands at 272 k-points) on 16 vCPUs (AMD EPYC), summing to 2.3 min.", "r²SCAN single point with band energies (20 atoms, 72 k-points, bands at 20 k-points, with the density of states on a finer mesh, spin-polarised): 49 s on 16 vCPUs (Intel Xeon).", "r²SCAN+SOC single point with band energies (20 atoms, 72 k-points, bands at 20 k-points, with a search for the band edges over many further k-points, with the density of states on a finer mesh): 8.9 min on 16 vCPUs (Intel Xeon).", "Together these used 6.4 vCPU-hours."]}}